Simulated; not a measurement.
{"material": "Ru₂B₃ on Ga₂AsSb(001)", "family": "metallic compounds on III–V and II–VI semiconductors", "design": {"semiconductor": "Ga2AsSb", "face": "(001)", "contact": "Ru2B3"}, "name": "Ru₂B₃ on Ga₂AsSb(001)", "semiconductor": "Ga2AsSb", "semiconductor_face": "(001)", "contact": "Ru2B3", "contact_structure": "relaxed from COD 1510952", "contact_space_group": "P6_3/mmc", "spin": "none, so any magnetic order is left out", "terminating_element": null, "segregated_element": null, "method": "Periodic cells of alternating semiconductor and contact, each with two interfaces and its own orientation of the contact, which takes the strain. The learned potential PET-MAD chose each cell's endings and arrangement. Our DFT code then relaxed all but the semiconductor's middle in r²SCAN (PAW, 480 eV). A barrier joins r²SCAN's Fermi level to the bulk's HSE06 band edges through the electrostatic potential in that middle, with spin–orbit coupling in the valence edge. It and the interface energy are means of the cell's two interfaces. The interface energy is against the bulk semiconductor and the strained contact, whose strain energy is the learned potential's, at the chemical potentials given, which are in the middle of any range that is left free, and against the pure element for any added atoms. That with no reservoir has each cell at the potentials that favour it least, of those that the two crystals allow with the difference between the two mixed elements held as given. A relaxation has settled once its forces are under 0.12 eV/Å and the next step promises under 0.03 eV, or once they are under 0.35 eV/Å and two steps have gained under 0.03 eV.", "check_against_measurements": {"summary": "This method failed its comparison with measurements on such contacts. Against 47 published barriers of cleanly laid contacts on III–V crystals, nearly all pure metals and two on an antimony-covered face, it was 0.30 eV off (root mean square), and 0.19 eV too low on average. The difference between two contacts on one crystal was 0.22 eV off, which is worse than the 0.17 eV of predicting none, though the difference between two semiconductors under one metal did beat that. These compounds, the ordered alloys and interface energies are unchecked. So these values are this method's, and aren't known to be a real contact's.", "properties": {}}, "notes": ["arsenic's chemical potential is against its layers as r²SCAN relaxed them, which lie much further apart than in grey arsenic", "every interface is clean and at 0 K; the search lets the outer 3 to 4 Å of each crystal mix, which for a reactive metal can take up most or all of the contact, as that may be only 11 Å thick", "the search is short and can miss the lowest arrangement, and the barriers have no image lowering or band bending", "the k-mesh is shifted to leave out the zone's centre, so states at a band's very edge aren't sampled; a negative barrier means that the Fermi level lies in the band, and its size is rough", "VASP supplied the band edges' small steps from the k-mesh to the true extrema, and the spin–orbit shift", "the two mixed elements' chemical potentials differ as the energies of formation of GaAs and GaSb do, or as nearly as the contact allows", "Ga₂AsSb is an ordered crystal, which stands for the alloy with equal parts", "a parent compound's calculated gap is 0.2 to 0.4 eV too narrow, so this crystal's is probably narrower than the real alloy's"], "caution": "Some of these results are doubtful; see the notes after them.", "electron_barrier_eV": 0.01, "hole_barrier_eV": 0.4, "hse06_band_gap_eV": 0.41, "interface_energy_J_per_m2": 1.17, "interface_energy_with_no_reservoir_J_per_m2": 1.58, "values_are": "means over the cells", "cells_without_a_result": 0, "barrier_standard_error_eV": 0.1, "barrier_standard_error_is": "from the 0.14 eV by which such a contact's cells usually scatter", "chemical_potentials_against_the_elements_eV": {"Ga": -0.2, "As": -0.63, "Sb": -0.2, "Ru": -0.45, "B": -0.3}, "cells": [{"contact_face": "(0001)", "contact_strains_percent": [1.5, -2.4], "area_angstrom2": 87.2, "formula": "As19B132Ga44Ru96Sb19", "electron_barrier_eV": 0.07, "hole_barrier_eV": 0.34, "interface_energy_J_per_m2": 1.16, "rough_electron_barriers_at_the_semiconductors_upper_and_lower_faces_from_the_field_in_its_middle_eV": [0.26, -0.12], "k_mesh": [6, 2, 1], "largest_force_eV_per_angstrom": 0.094, "relaxation_settled": true, "thickest_mixed_layer_angstrom": 0.0, "contact_atoms": 228, "contact_atoms_over_3.6_angstrom_from_the_semiconductors": 192, "structure_from_the_learned_potential": {"lattice_angstrom": [[4.176, 4.176, 0.0], [-12.527, 8.351, 0.0], [1.97, -2.686, 48.629]], "species": ["B", "B", "B", "B", "B", "B", "B", "B", "B", "B", "B", "B", "B", "B", "B", "B", "B", "B", "B", "B", "B", "B", "B", "B", "Ru", "Ru", "Ru", "Ru", "Ru", "Ru", "Ru", "Ru", "Ru", "Ru", "Ru", "Ru", "Ga", "Ga", "Ga", "Ga", "Ga", "Sb", "Sb", "Sb", "Sb", "Ga", "Ga", "Ga", "Ga", "Ga", "As", "As", "As", "As", "As", "Ga", "Ga", "Ga", "Ga", "Ga", "Sb", "Sb", "Sb", "Sb", "Sb", "Ga", "Ga", "Ga", "Ga", "Ga", "As", "As", "As", "As", "As", "Ga", "Ga", "Ga", "Ga", "Ga", "Sb", "Sb", "Sb", "Sb", "Sb", "Ga", "Ga", "Ga", "Ga", "Ga", "As", "As", "As", "As", "As", "Ga", "Ga", "Ga", "Ga", "Ga", "Sb", "Sb", "Sb", "Sb", "Sb", "Ga", "Ga", "Ga", "Ga", "Ga", "Ga", "As", "As", "Ga", "As", "As", "Ga", "Ga", "Ru", "Ru", "Ru", "Ru", "Ru", "Ru", "Ru", "Ru", "Ru", "Ru", "Ru", "Ru", "B", "B", "B", "B", "B", "B", "B", "B", "B", "B", "B", "B", "B", "B", "B", "B", "B", "B", "B", "B", "B", "B", "B", "B", "Ru", "Ru", "Ru", "Ru", "Ru", "Ru", "Ru", "Ru", "Ru", "Ru", "Ru", "Ru", "B", "B", "B", "B", "B", "B", "B", "B", "B", "B", "B", "B", "Ru", "Ru", "Ru", "Ru", "Ru", "Ru", "Ru", "Ru", "Ru", "Ru", "Ru", "Ru", "B", "B", "B", "B", "B", "B", "B", "B", "B", "B", "B", "B", "B", "B", "B", "B", "B", "B", "B", "B", "B", "B", "B", "B", "Ru", "Ru", "Ru", "Ru", "Ru", "Ru", "Ru", "Ru", "Ru", "Ru", "Ru", "Ru", "B", "B", "B", "B", "B", "B", "B", "B", "B", "B", "B", "B", "Ru", "Ru", "Ru", "Ru", "Ru", "Ru", "Ru", "Ru", "Ru", "Ru", "Ru", "Ru", "B", "B", "B", "B", "B", "B", "B", "B", "B", "B", "B", "B", "B", "B", "B", "B", "B", "B", "B", "B", "B", "B", "B", "B", "Ru", "Ru", "Ru", "Ru", "Ru", "Ru", "Ru", "Ru", "Ru", "Ru", "Ru", "Ru", "B", "B", "B", "B", "B", "B", "B", "B", "B", "B", "B", "B", "Ru", "Ru", "Ru", "Ru", "Ru", "Ru", "Ru", "Ru", "Ru", "Ru", "Ru", "Ru"], "cartesian_positions_angstrom": [[-12.061, 8.436, -15.178], [-4.394, 9.133, -15.17], [-9.958, 10.53, -15.168], [-0.226, 2.877, -15.153], [-6.486, 7.049, -15.162], [-7.183, 9.832, -15.162], [-9.269, 7.746, -15.162], [1.864, 4.951, -15.152], [-5.794, 4.261, -15.149], [-0.93, 5.655, -15.145], [-3.012, 3.583, -15.136], [-3.691, 6.351, -15.143], [0.96, 1.7, -14.384], [-10.882, 7.274, -14.374], [-5.307, 5.875, -14.368], [-1.843, 2.391, -14.355], [-6.001, 8.647, -14.364], [-8.082, 6.567, -14.361], [-3.233, 7.96, -14.351], [0.258, 4.483, -14.343], [3.041, 3.788, -14.354], [-8.79, 9.343, -14.356], [-4.612, 3.09, -14.337], [-2.534, 5.18, -14.313], [-4.434, 9.173, -13.046], [-12.029, 8.443, -13.052], [-9.95, 10.506, -13.056], [-9.256, 7.703, -13.045], [-6.481, 7.058, -13.042], [-7.177, 9.84, -13.032], [1.878, 4.964, -13.026], [-0.917, 5.666, -13.018], [-3.752, 6.361, -13.019], [-3.002, 3.545, -13.005], [-5.795, 4.292, -13.01], [-0.215, 2.831, -13.007], [-3.3, 8.07, -11.03], [0.19, 4.501, -11.031], [-7.603, 8.236, -10.986], [-4.743, 2.976, -10.942], [-8.496, 11.121, -10.96], [1.153, 1.482, -10.794], [-1.871, 2.316, -10.745], [-5.387, 10.276, -10.704], [-5.254, 6.053, -10.68], [-4.371, 4.093, -8.762], [-4.188, 8.377, -8.717], [-8.324, 8.453, -8.669], [-8.298, 12.181, -8.72], [-0.018, 4.256, -8.639], [-10.418, 8.318, -7.314], [-2.147, 8.388, -7.237], [-6.246, 8.344, -7.277], [2.114, 4.175, -7.329], [-2.172, 4.233, -7.383], [-6.244, 10.426, -5.895], [-2.105, 6.275, -5.906], [-6.26, 6.279, -5.874], [-10.444, 10.446, -5.916], [-2.088, 2.124, -5.943], [-8.351, 6.264, -4.326], [0.0, 6.264, -4.326], [-4.176, 6.264, -4.326], [-8.351, 10.439, -4.326], [0.0, 2.088, -4.326], [-8.351, 8.351, -2.748], [-4.176, 4.176, -2.748], [-4.176, 8.351, -2.748], [0.0, 0.0, -2.748], [0.0, 4.176, -2.748], [-10.439, 8.351, -1.374], [-2.088, 8.351, -1.374], [-6.264, 8.351, -1.374], [2.088, 4.176, -1.374], [-2.088, 4.176, -1.374], [-6.264, 10.439, 0.0], [-2.088, 6.264, 0.0], [-6.264, 6.264, 0.0], [-10.439, 10.439, 0.0], [-2.088, 2.088, 0.0], [-8.351, 6.264, 1.579], [0.0, 6.264, 1.579], [-4.176, 6.264, 1.579], [-8.351, 10.439, 1.579], [0.0, 2.088, 1.579], [-8.351, 8.351, 3.158], [-4.176, 4.176, 3.158], [-4.176, 8.351, 3.158], [0.0, 0.0, 3.158], [0.0, 4.176, 3.158], [-10.439, 8.351, 4.531], [-2.088, 8.351, 4.531], [-6.264, 8.351, 4.531], [2.088, 4.176, 4.531], [-2.088, 4.176, 4.531], [-6.196, 10.43, 5.945], [-2.131, 6.274, 5.954], [-6.238, 6.261, 5.91], [-10.443, 10.422, 5.855], [-2.136, 2.106, 5.898], [-8.362, 10.289, 7.44], [-0.03, 6.387, 7.551], [-4.215, 6.247, 7.602], [-0.017, 2.223, 7.419], [-8.251, 6.255, 7.57], [3.926, 4.171, 8.694], [-4.098, 8.338, 9.215], [-0.128, 4.315, 9.123], [-4.252, 4.219, 9.347], [-8.174, 8.329, 9.271], [1.742, 4.528, 10.721], [-2.23, 4.785, 10.7], [-6.077, 8.493, 10.704], [-9.635, 7.153, 10.889], [-2.136, 8.177, 10.816], [-10.163, 10.119, 10.894], [-0.658, 2.57, 10.964], [-8.103, 12.088, 10.975], [-2.398, 6.456, 12.806], [-1.053, 0.891, 12.894], [1.077, 2.956, 12.89], [0.347, 5.747, 12.899], [-5.928, 9.865, 12.897], [-5.25, 7.186, 12.874], [-7.268, 5.035, 12.894], [-7.952, 7.845, 12.907], [-4.541, 4.339, 12.883], [-8.737, 10.595, 12.933], [-1.791, 3.728, 12.921], [-10.741, 8.559, 12.902], [-4.036, 5.981, 14.139], [1.518, 4.579, 14.213], [-3.35, 3.176, 14.204], [-9.592, 7.341, 14.209], [-1.252, 5.285, 14.208], [-6.809, 6.645, 14.191], [-0.574, 2.511, 14.224], [-8.216, 12.231, 14.239], [-4.712, 8.746, 14.199], [-1.947, 8.054, 14.196], [-7.53, 9.462, 14.239], [-10.312, 10.151, 14.277], [-2.44, 6.446, 14.969], [0.349, 5.757, 14.996], [-4.512, 4.37, 14.98], [-5.203, 7.132, 14.979], [-1.041, 0.886, 15.031], [-7.994, 7.831, 15.006], [-5.904, 9.923, 15.021], [1.032, 2.978, 15.036], [-7.308, 5.062, 15.001], [-1.744, 3.663, 15.033], [-8.689, 10.63, 15.059], [-10.779, 8.52, 15.044], [-4.044, 5.974, 16.39], [-1.268, 5.287, 16.408], [-1.959, 8.063, 16.393], [-3.36, 3.193, 16.412], [-0.574, 2.499, 16.435], [-10.315, 10.151, 16.441], [-7.524, 9.45, 16.433], [1.513, 4.589, 16.423], [-8.223, 12.242, 16.441], [-9.607, 7.361, 16.425], [-6.824, 6.668, 16.407], [-4.74, 8.751, 16.41], [-5.205, 7.135, 17.814], [-2.428, 6.447, 17.812], [-7.294, 5.05, 17.815], [-4.516, 4.36, 17.812], [-1.736, 3.667, 17.828], [1.051, 2.969, 17.84], [-8.687, 10.617, 17.842], [0.353, 5.752, 17.826], [-1.038, 0.879, 17.84], [-10.772, 8.528, 17.84], [-7.985, 7.83, 17.828], [-5.9, 9.917, 17.829], [-4.046, 5.975, 19.234], [-1.264, 5.282, 19.243], [-1.958, 8.063, 19.236], [-3.353, 3.194, 19.244], [-0.568, 2.498, 19.254], [-10.309, 10.15, 19.258], [-7.523, 9.452, 19.254], [1.52, 4.585, 19.251], [-8.221, 12.238, 19.257], [-9.61, 7.364, 19.25], [-6.827, 6.669, 19.243], [-4.739, 8.756, 19.244], [-5.212, 7.143, 20.642], [-2.43, 6.45, 20.641], [-7.299, 5.055, 20.642], [-4.518, 4.361, 20.641], [-1.735, 3.666, 20.648], [1.05, 2.969, 20.654], [-8.691, 10.623, 20.654], [0.353, 5.754, 20.647], [-1.037, 0.881, 20.654], [-10.779, 8.535, 20.654], [-7.994, 7.838, 20.648], [-5.906, 9.926, 20.648], [-4.036, 5.969, 21.421], [-1.254, 5.275, 21.426], [-1.948, 8.057, 21.422], [-3.342, 3.187, 21.427], [-0.558, 2.491, 21.433], [-10.3, 10.145, 21.436], [-7.515, 9.448, 21.433], [1.53, 4.579, 21.432], [-8.212, 12.233, 21.435], [-9.602, 7.36, 21.431], [-6.818, 6.664, 21.426], [-4.731, 8.752, 21.426], [-5.204, 7.134, 22.827], [-2.422, 6.44, 22.827], [-7.292, 5.046, 22.828], [-4.509, 4.352, 22.827], [-1.726, 3.657, 22.832], [1.058, 2.96, 22.836], [-8.684, 10.614, 22.836], [0.361, 5.745, 22.832], [-1.03, 0.872, 22.836], [-10.772, 8.526, 22.836], [-7.987, 7.83, 22.832], [-5.899, 9.918, 22.832], [-4.041, 5.973, 24.239], [-1.258, 5.278, 24.241], [-1.953, 8.061, 24.239], [-3.346, 3.19, 24.241], [-0.562, 2.495, 24.244], [-10.306, 10.15, 24.246], [-7.521, 9.453, 24.243], [1.525, 4.582, 24.244], [-8.218, 12.238, 24.246], [-9.609, 7.365, 24.243], [-6.824, 6.669, 24.24], [-4.736, 8.756, 24.24], [-5.208, 7.135, 25.651], [-2.424, 6.439, 25.652], [-7.296, 5.047, 25.651], [-4.512, 4.351, 25.652], [-1.729, 3.656, 25.655], [1.055, 2.96, 25.658], [-8.689, 10.616, 25.658], [0.359, 5.743, 25.656], [-1.033, 0.872, 25.658], [-10.777, 8.528, 25.657], [-7.992, 7.831, 25.654], [-5.904, 9.919, 25.654], [-4.041, 5.968, 27.053], [-1.257, 5.272, 27.056], [-1.953, 8.055, 27.053], [-3.345, 3.184, 27.056], [-0.562, 2.488, 27.06], [-10.306, 10.144, 27.06], [-7.522, 9.448, 27.056], [1.526, 4.576, 27.06], [-8.218, 12.232, 27.06], [-9.61, 7.36, 27.056], [-6.825, 6.664, 27.054], [-4.738, 8.752, 27.053], [-5.217, 7.142, 27.834], [-2.433, 6.446, 27.836], [-7.304, 5.054, 27.834], [-4.52, 4.358, 27.836], [-1.738, 3.663, 27.839], [1.046, 2.968, 27.842], [-8.698, 10.623, 27.84], [0.35, 5.751, 27.84], [-1.042, 0.88, 27.842], [-10.786, 8.535, 27.84], [-8.001, 7.839, 27.836], [-5.913, 9.927, 27.836], [-4.049, 5.974, 29.235], [-1.265, 5.278, 29.24], [-1.961, 8.062, 29.234], [-3.353, 3.191, 29.239], [-0.571, 2.496, 29.243], [-10.315, 10.152, 29.244], [-7.531, 9.455, 29.236], [1.517, 4.584, 29.244], [-8.228, 12.24, 29.244], [-9.618, 7.368, 29.237], [-6.833, 6.671, 29.235], [-4.745, 8.758, 29.234], [-5.21, 7.14, 30.651], [-2.425, 6.443, 30.654], [-7.297, 5.052, 30.651], [-4.513, 4.355, 30.654], [-1.729, 3.659, 30.66], [1.051, 2.966, 30.665], [-8.694, 10.624, 30.659], [0.359, 5.748, 30.661], [-1.037, 0.878, 30.665], [-10.783, 8.535, 30.66], [-7.994, 7.837, 30.652], [-5.907, 9.925, 30.651], [-4.046, 5.975, 32.063], [-1.259, 5.277, 32.068], [-1.956, 8.064, 32.063], [-3.347, 3.191, 32.071], [-0.568, 2.497, 32.076], [-10.314, 10.153, 32.076], [-7.53, 9.457, 32.06], [1.52, 4.586, 32.08], [-8.227, 12.243, 32.08], [-9.616, 7.372, 32.062], [-6.828, 6.672, 32.063], [-4.742, 8.76, 32.059]]}, "structure_relaxed_in_r2scan": {"lattice_angstrom": [[4.176, 4.176, 0.0], [-12.527, 8.351, 0.0], [1.989, -2.676, 48.564]], "species": ["B", "B", "B", "B", "B", "B", "B", "B", "B", "B", "B", "B", "B", "B", "B", "B", "B", "B", "B", "B", "B", "B", "B", "B", "Ru", "Ru", "Ru", "Ru", "Ru", "Ru", "Ru", "Ru", "Ru", "Ru", "Ru", "Ru", "Ga", "Ga", "Ga", "Ga", "Ga", "Sb", "Sb", "Sb", "Sb", "Ga", "Ga", "Ga", "Ga", "Ga", "As", "As", "As", "As", "As", "Ga", "Ga", "Ga", "Ga", "Ga", "Sb", "Sb", "Sb", "Sb", "Sb", "Ga", "Ga", "Ga", "Ga", "Ga", "As", "As", "As", "As", "As", "Ga", "Ga", "Ga", "Ga", "Ga", "Sb", "Sb", "Sb", "Sb", "Sb", "Ga", "Ga", "Ga", "Ga", "Ga", "As", "As", "As", "As", "As", "Ga", "Ga", "Ga", "Ga", "Ga", "Sb", "Sb", "Sb", "Sb", "Sb", "Ga", "Ga", "Ga", "Ga", "Ga", "Ga", "As", "As", "Ga", "As", "As", "Ga", "Ga", "Ru", "Ru", "Ru", "Ru", "Ru", "Ru", "Ru", "Ru", "Ru", "Ru", "Ru", "Ru", "B", "B", "B", "B", "B", "B", "B", "B", "B", "B", "B", "B", "B", "B", "B", "B", "B", "B", "B", "B", "B", "B", "B", "B", "Ru", "Ru", "Ru", "Ru", "Ru", "Ru", "Ru", "Ru", "Ru", "Ru", "Ru", "Ru", "B", "B", "B", "B", "B", "B", "B", "B", "B", "B", "B", "B", "Ru", "Ru", "Ru", "Ru", "Ru", "Ru", "Ru", "Ru", "Ru", "Ru", "Ru", "Ru", "B", "B", "B", "B", "B", "B", "B", "B", "B", "B", "B", "B", "B", "B", "B", "B", "B", "B", "B", "B", "B", "B", "B", "B", "Ru", "Ru", "Ru", "Ru", "Ru", "Ru", "Ru", "Ru", "Ru", "Ru", "Ru", "Ru", "B", "B", "B", "B", "B", "B", "B", "B", "B", "B", "B", "B", "Ru", "Ru", "Ru", "Ru", "Ru", "Ru", "Ru", "Ru", "Ru", "Ru", "Ru", "Ru", "B", "B", "B", "B", "B", "B", "B", "B", "B", "B", "B", "B", "B", "B", "B", "B", "B", "B", "B", "B", "B", "B", "B", "B", "Ru", "Ru", "Ru", "Ru", "Ru", "Ru", "Ru", "Ru", "Ru", "Ru", "Ru", "Ru", "B", "B", "B", "B", "B", "B", "B", "B", "B", "B", "B", "B", "Ru", "Ru", "Ru", "Ru", "Ru", "Ru", "Ru", "Ru", "Ru", "Ru", "Ru", "Ru"], "cartesian_positions_angstrom": [[-12.088, 8.438, -15.168], [-4.414, 9.13, -15.177], [-9.981, 10.528, -15.145], [-0.249, 2.866, -15.133], [-6.505, 7.046, -15.152], [-7.209, 9.831, -15.161], [-9.292, 7.743, -15.169], [1.835, 4.943, -15.135], [-5.819, 4.255, -15.132], [-0.962, 5.646, -15.141], [-3.042, 3.575, -15.134], [-3.714, 6.341, -15.143], [0.943, 1.694, -14.358], [-10.907, 7.275, -14.386], [-5.335, 5.868, -14.348], [-1.87, 2.38, -14.345], [-6.018, 8.641, -14.369], [-8.095, 6.562, -14.361], [-3.258, 7.948, -14.353], [0.232, 4.471, -14.331], [3.016, 3.783, -14.341], [-8.81, 9.332, -14.354], [-4.638, 3.068, -14.342], [-2.558, 5.157, -14.325], [-4.468, 9.173, -13.05], [-12.065, 8.43, -13.034], [-9.941, 10.508, -13.005], [-9.284, 7.67, -13.03], [-6.505, 7.078, -13.021], [-7.173, 9.843, -13.01], [1.836, 4.978, -13.002], [-0.96, 5.66, -13.008], [-3.752, 6.346, -13.005], [-3.045, 3.543, -12.996], [-5.816, 4.269, -12.977], [-0.263, 2.837, -12.981], [-3.344, 8.023, -11.046], [0.165, 4.507, -11.048], [-7.774, 8.298, -11.035], [-4.784, 2.939, -10.954], [-8.51, 11.195, -10.991], [1.09, 1.536, -10.881], [-1.916, 2.4, -10.795], [-5.467, 10.292, -10.813], [-5.251, 5.952, -10.793], [-4.381, 4.014, -8.73], [-4.096, 8.264, -8.694], [-8.271, 8.354, -8.654], [-8.295, 12.242, -8.731], [-0.022, 4.242, -8.653], [-10.395, 8.327, -7.314], [-2.122, 8.37, -7.176], [-6.189, 8.324, -7.282], [2.12, 4.194, -7.319], [-2.177, 4.223, -7.368], [-6.243, 10.428, -5.902], [-2.1, 6.245, -5.886], [-6.257, 6.282, -5.859], [-10.437, 10.451, -5.92], [-2.092, 2.123, -5.932], [-8.351, 6.264, -4.326], [0.0, 6.264, -4.326], [-4.176, 6.264, -4.326], [-8.351, 10.439, -4.326], [0.0, 2.088, -4.326], [-8.351, 8.351, -2.748], [-4.176, 4.176, -2.748], [-4.176, 8.351, -2.748], [0.0, 0.0, -2.748], [0.0, 4.176, -2.748], [-10.439, 8.351, -1.374], [-2.088, 8.351, -1.374], [-6.264, 8.351, -1.374], [2.088, 4.176, -1.374], [-2.088, 4.176, -1.374], [-6.264, 10.439, 0.0], [-2.088, 6.264, 0.0], [-6.264, 6.264, 0.0], [-10.439, 10.439, 0.0], [-2.088, 2.088, 0.0], [-8.351, 6.264, 1.579], [0.0, 6.264, 1.579], [-4.176, 6.264, 1.579], [-8.351, 10.439, 1.579], [0.0, 2.088, 1.579], [-8.351, 8.351, 3.158], [-4.176, 4.176, 3.158], [-4.176, 8.351, 3.158], [0.0, 0.0, 3.158], [0.0, 4.176, 3.158], [-10.439, 8.351, 4.531], [-2.088, 8.351, 4.531], [-6.264, 8.351, 4.531], [2.088, 4.176, 4.531], [-2.088, 4.176, 4.531], [-6.232, 10.438, 5.956], [-2.129, 6.271, 5.977], [-6.243, 6.255, 5.91], [-10.444, 10.4, 5.875], [-2.134, 2.112, 5.898], [-8.374, 10.273, 7.479], [-0.02, 6.403, 7.556], [-4.231, 6.224, 7.612], [-0.031, 2.156, 7.431], [-8.268, 6.22, 7.547], [3.755, 4.127, 8.752], [-4.094, 8.323, 9.207], [-0.073, 4.29, 9.068], [-4.248, 4.213, 9.408], [-8.159, 8.252, 9.262], [1.722, 4.556, 10.812], [-2.167, 4.816, 10.711], [-6.078, 8.439, 10.755], [-9.64, 7.217, 10.956], [-2.18, 8.176, 10.835], [-10.202, 10.151, 10.957], [-0.615, 2.623, 11.03], [-8.086, 12.166, 11.0], [-2.396, 6.486, 12.839], [-1.045, 0.925, 12.9], [1.097, 3.015, 12.905], [0.338, 5.762, 12.908], [-5.953, 9.858, 12.886], [-5.26, 7.198, 12.895], [-7.245, 5.065, 12.915], [-7.91, 7.889, 12.892], [-4.553, 4.35, 12.888], [-8.732, 10.635, 12.936], [-1.798, 3.753, 12.929], [-10.728, 8.594, 12.911], [-4.04, 5.995, 14.174], [1.542, 4.613, 14.243], [-3.349, 3.189, 14.226], [-9.581, 7.35, 14.21], [-1.254, 5.3, 14.228], [-6.808, 6.661, 14.225], [-0.557, 2.535, 14.236], [-8.193, 12.258, 14.25], [-4.702, 8.768, 14.214], [-1.951, 8.065, 14.227], [-7.535, 9.492, 14.255], [-10.299, 10.169, 14.289], [-2.44, 6.46, 14.998], [0.344, 5.771, 15.017], [-4.514, 4.383, 15.0], [-5.198, 7.159, 15.011], [-1.028, 0.917, 15.04], [-7.998, 7.856, 15.012], [-5.902, 9.945, 15.028], [1.039, 3.004, 15.049], [-7.31, 5.081, 15.028], [-1.745, 3.681, 15.056], [-8.684, 10.66, 15.063], [-10.767, 8.543, 15.049], [-4.037, 5.981, 16.402], [-1.26, 5.296, 16.421], [-1.953, 8.07, 16.405], [-3.355, 3.198, 16.421], [-0.562, 2.512, 16.438], [-10.302, 10.162, 16.444], [-7.516, 9.462, 16.432], [1.528, 4.602, 16.43], [-8.208, 12.256, 16.442], [-9.597, 7.371, 16.423], [-6.816, 6.68, 16.414], [-4.735, 8.763, 16.416], [-5.214, 7.159, 17.831], [-2.438, 6.468, 17.832], [-7.305, 5.075, 17.827], [-4.526, 4.382, 17.83], [-1.747, 3.689, 17.837], [1.044, 2.994, 17.842], [-8.694, 10.646, 17.84], [0.345, 5.773, 17.839], [-1.042, 0.904, 17.843], [-10.78, 8.554, 17.841], [-7.997, 7.856, 17.838], [-5.911, 9.944, 17.838], [-4.041, 5.979, 19.231], [-1.258, 5.284, 19.238], [-1.953, 8.067, 19.231], [-3.347, 3.197, 19.238], [-0.561, 2.502, 19.246], [-10.303, 10.157, 19.249], [-7.519, 9.459, 19.244], [1.527, 4.59, 19.244], [-8.214, 12.245, 19.249], [-9.606, 7.37, 19.242], [-6.823, 6.674, 19.234], [-4.734, 8.762, 19.236], [-5.214, 7.154, 20.63], [-2.431, 6.459, 20.63], [-7.302, 5.066, 20.63], [-4.52, 4.37, 20.631], [-1.736, 3.675, 20.635], [1.049, 2.98, 20.638], [-8.694, 10.635, 20.639], [0.352, 5.764, 20.635], [-1.039, 0.892, 20.639], [-10.781, 8.547, 20.639], [-7.997, 7.849, 20.634], [-5.909, 9.937, 20.634], [-4.036, 5.973, 21.412], [-1.253, 5.278, 21.417], [-1.948, 8.061, 21.412], [-3.341, 3.19, 21.416], [-0.557, 2.495, 21.423], [-10.299, 10.151, 21.426], [-7.515, 9.453, 21.421], [1.531, 4.583, 21.422], [-8.212, 12.238, 21.426], [-9.603, 7.365, 21.421], [-6.818, 6.669, 21.414], [-4.73, 8.756, 21.414], [-5.209, 7.147, 22.815], [-2.426, 6.452, 22.815], [-7.296, 5.06, 22.814], [-4.514, 4.365, 22.815], [-1.731, 3.67, 22.818], [1.053, 2.974, 22.821], [-8.69, 10.628, 22.821], [0.356, 5.758, 22.818], [-1.036, 0.886, 22.821], [-10.777, 8.541, 22.821], [-7.992, 7.844, 22.817], [-5.904, 9.931, 22.817], [-4.031, 5.965, 24.222], [-1.248, 5.27, 24.225], [-1.943, 8.053, 24.221], [-3.336, 3.182, 24.224], [-0.552, 2.487, 24.227], [-10.296, 10.143, 24.228], [-7.512, 9.446, 24.225], [1.535, 4.575, 24.228], [-8.208, 12.231, 24.228], [-9.599, 7.358, 24.225], [-6.814, 6.662, 24.222], [-4.726, 8.749, 24.222], [-5.21, 7.146, 25.63], [-2.426, 6.451, 25.63], [-7.297, 5.058, 25.629], [-4.514, 4.362, 25.631], [-1.731, 3.667, 25.632], [1.052, 2.971, 25.634], [-8.691, 10.627, 25.634], [0.357, 5.755, 25.633], [-1.036, 0.883, 25.635], [-10.779, 8.539, 25.634], [-7.994, 7.843, 25.632], [-5.906, 9.93, 25.631], [-4.036, 5.97, 27.029], [-1.253, 5.274, 27.031], [-1.948, 8.058, 27.029], [-3.34, 3.186, 27.032], [-0.558, 2.49, 27.032], [-10.302, 10.147, 27.034], [-7.518, 9.452, 27.03], [1.53, 4.578, 27.034], [-8.214, 12.234, 27.034], [-9.606, 7.363, 27.03], [-6.821, 6.667, 27.029], [-4.733, 8.755, 27.028], [-5.216, 7.151, 27.813], [-2.431, 6.454, 27.814], [-7.303, 5.062, 27.813], [-4.519, 4.366, 27.814], [-1.736, 3.669, 27.816], [1.046, 2.974, 27.818], [-8.698, 10.631, 27.818], [0.352, 5.757, 27.816], [-1.042, 0.886, 27.818], [-10.786, 8.543, 27.818], [-8.001, 7.848, 27.814], [-5.913, 9.935, 27.814], [-4.042, 5.973, 29.205], [-1.258, 5.276, 29.208], [-1.952, 8.061, 29.205], [-3.345, 3.188, 29.21], [-0.563, 2.492, 29.21], [-10.308, 10.149, 29.214], [-7.524, 9.456, 29.208], [1.525, 4.58, 29.213], [-8.22, 12.237, 29.214], [-9.611, 7.368, 29.208], [-6.827, 6.671, 29.205], [-4.739, 8.76, 29.202], [-5.221, 7.157, 30.601], [-2.434, 6.458, 30.606], [-7.308, 5.07, 30.604], [-4.52, 4.369, 30.609], [-1.74, 3.672, 30.613], [1.038, 2.979, 30.62], [-8.708, 10.638, 30.621], [0.348, 5.762, 30.615], [-1.049, 0.89, 30.62], [-10.795, 8.549, 30.622], [-8.008, 7.855, 30.612], [-5.921, 9.945, 30.611], [-4.041, 5.974, 32.014], [-1.256, 5.275, 32.019], [-1.951, 8.064, 32.014], [-3.345, 3.187, 32.028], [-0.566, 2.49, 32.022], [-10.313, 10.148, 32.034], [-7.528, 9.456, 32.019], [1.519, 4.58, 32.033], [-8.225, 12.236, 32.036], [-9.612, 7.37, 32.022], [-6.826, 6.674, 32.016], [-4.74, 8.761, 32.007]]}}, {"contact_face": "(0001)", "contact_strains_percent": [-0.6, -4.3], "area_angstrom2": 104.6, "formula": "As24B165Ga55Ru121Sb30", "electron_barrier_eV": -0.05, "hole_barrier_eV": 0.47, "interface_energy_J_per_m2": 1.17, "k_mesh": [4, 2, 1], "largest_force_eV_per_angstrom": 0.065, "relaxation_settled": true, "thickest_mixed_layer_angstrom": 0.5, "contact_atoms": 286, "contact_atoms_over_3.6_angstrom_from_the_semiconductors": 246, "structure_from_the_learned_potential": {"lattice_angstrom": [[-8.351, 0.0, 0.0], [-4.176, -12.527, 0.0], [1.641, 1.021, 51.698]], "species": ["B", "B", "B", "B", "B", "B", "B", "B", "B", "B", "B", "B", "B", "B", "B", "B", "B", "B", "B", "B", "B", "B", "B", "B", "B", "B", "B", "B", "B", "B", "Ru", "Ru", "Ru", "Ru", "Ru", "Ru", "Ru", "Ru", "Ru", "Ru", "Ru", "Ru", "Ru", "Ru", "Ru", "Ga", "Ga", "Ga", "Ga", "Ga", "Ga", "Sb", "Sb", "Sb", "Sb", "Sb", "Ru", "Sb", "Ga", "Ga", "Ga", "Ga", "Ga", "Ga", "As", "As", "As", "As", "As", "As", "Ga", "Ga", "Ga", "Ga", "Ga", "Ga", "Sb", "Sb", "Sb", "Sb", "Sb", "Sb", "Ga", "Ga", "Ga", "Ga", "Ga", "Ga", "As", "As", "As", "As", "As", "As", "Ga", "Ga", "Ga", "Ga", "Ga", "Ga", "Sb", "Sb", "Sb", "Sb", "Sb", "Sb", "Ga", "Ga", "Ga", "Ga", "Ga", "Ga", "As", "As", "As", "As", "As", "As", "Ga", "Ga", "Ga", "Ga", "Ga", "Ga", "Sb", "Sb", "Sb", "Sb", "Sb", "Sb", "Ga", "Ga", "Ga", "Ga", "Ga", "Ga", "As", "As", "As", "As", "As", "As", "Ga", "Ga", "Ga", "Ga", "Ga", "Sb", "Sb", "Ga", "Sb", "Sb", "Ga", "Sb", "Sb", "Ru", "Ru", "Ru", "Ru", "Ru", "Ru", "Ru", "Ru", "Ru", "Ru", "Ru", "Ru", "Ru", "Ru", "Ru", "B", "B", "B", "B", "B", "B", "B", "B", "B", "B", "B", "B", "B", "B", "B", "B", "B", "B", "B", "B", "B", "B", "B", "B", "B", "B", "B", "B", "B", "B", "Ru", "Ru", "Ru", "Ru", "Ru", "Ru", "Ru", "Ru", "Ru", "Ru", "Ru", "Ru", "Ru", "Ru", "Ru", "B", "B", "B", "B", "B", "B", "B", "B", "B", "B", "B", "B", "B", "B", "B", "Ru", "Ru", "Ru", "Ru", "Ru", "Ru", "Ru", "Ru", "Ru", "Ru", "Ru", "Ru", "Ru", "Ru", "Ru", "B", "B", "B", "B", "B", "B", "B", "B", "B", "B", "B", "B", "B", "B", "B", "B", "B", "B", "B", "B", "B", "B", "B", "B", "B", "B", "B", "B", "B", "B", "Ru", "Ru", "Ru", "Ru", "Ru", "Ru", "Ru", "Ru", "Ru", "Ru", "Ru", "Ru", "Ru", "Ru", "Ru", "B", "B", "B", "B", "B", "B", "B", "B", "B", "B", "B", "B", "B", "B", "B", "Ru", "Ru", "Ru", "Ru", "Ru", "Ru", "Ru", "Ru", "Ru", "Ru", "Ru", "Ru", "Ru", "Ru", "Ru", "B", "B", "B", "B", "B", "B", "B", "B", "B", "B", "B", "B", "B", "B", "B", "B", "B", "B", "B", "B", "B", "B", "B", "B", "B", "B", "B", "B", "B", "B", "Ru", "Ru", "Ru", "Ru", "Ru", "Ru", "Ru", "Ru", "Ru", "Ru", "Ru", "Ru", "Ru", "Ru", "Ru", "B", "B", "B", "B", "B", "B", "B", "B", "B", "B", "B", "B", "B", "B", "B", "Ru", "Ru", "Ru", "Ru", "Ru", "Ru", "Ru", "Ru", "Ru", "Ru", "Ru", "Ru", "Ru", "Ru", "Ru"], "cartesian_positions_angstrom": [[-5.816, -8.506, -15.3], [-4.443, -1.002, -15.295], [-7.218, -11.025, -15.298], [-7.212, -6.005, -15.279], [-8.606, -8.513, -15.289], [-10.021, -11.027, -15.288], [-8.616, -3.509, -15.276], [-3.046, -3.52, -15.275], [-5.838, -3.518, -15.274], [-7.231, -1.0, -15.268], [-1.655, -0.995, -15.266], [-4.44, -11.014, -15.266], [-3.042, -8.507, -15.26], [-10.007, -6.02, -15.249], [-4.43, -6.006, -15.251], [-8.627, -10.172, -14.525], [-4.442, -2.652, -14.501], [-7.219, -7.648, -14.497], [-5.838, -10.161, -14.499], [-8.615, -5.143, -14.473], [-1.661, -2.644, -14.477], [-3.051, -0.13, -14.487], [-5.837, -0.13, -14.481], [-7.227, -2.645, -14.473], [-11.389, -10.158, -14.47], [-4.418, -7.651, -14.468], [-5.818, -5.151, -14.452], [-0.267, -0.124, -14.453], [-3.034, -5.155, -14.447], [-9.994, -7.672, -14.45], [-5.835, -8.504, -13.179], [-8.586, -8.575, -13.176], [-7.225, -6.008, -13.159], [-7.259, -10.979, -13.176], [-4.444, -1.013, -13.17], [-9.979, -11.001, -13.17], [-3.065, -3.497, -13.15], [-5.819, -3.486, -13.142], [-8.626, -3.507, -13.136], [-9.975, -6.023, -13.126], [-3.031, -8.539, -13.128], [-4.419, -6.025, -13.117], [-1.668, -0.992, -13.109], [-4.443, -10.978, -13.107], [-7.227, -0.99, -13.105], [-3.092, -0.047, -11.127], [-5.948, -6.974, -11.103], [-5.822, -0.132, -11.092], [-0.267, -0.145, -11.046], [-7.264, -2.731, -10.997], [-9.676, -8.051, -10.997], [-1.694, -2.77, -10.882], [-6.214, -9.753, -10.844], [-4.607, -2.718, -10.766], [-11.433, -10.095, -10.705], [-8.282, -5.842, -10.592], [-8.705, -10.528, -10.585], [-3.546, -6.25, -10.369], [-8.119, -3.838, -8.764], [-4.217, -8.367, -8.746], [-12.588, -12.542, -8.633], [-8.495, -8.9, -8.66], [-4.071, -4.284, -8.6], [-8.469, -11.889, -8.575], [-10.493, -8.357, -7.267], [-1.933, -4.1, -7.338], [-6.339, -8.377, -7.369], [-6.167, -4.224, -7.261], [-10.5, -12.548, -7.271], [-6.349, -12.487, -7.303], [-10.46, -10.43, -5.884], [-10.416, -6.23, -5.929], [-6.258, -10.409, -5.906], [-6.276, -6.324, -5.915], [-6.25, -2.119, -5.895], [-2.096, -2.058, -5.911], [-8.351, -10.439, -4.326], [-8.351, -6.264, -4.326], [-4.176, -10.439, -4.326], [-4.176, -6.264, -4.326], [-4.176, -2.088, -4.326], [-8.351, -2.088, -4.326], [-8.351, -8.351, -2.748], [-8.351, -4.176, -2.748], [-4.176, -8.351, -2.748], [-4.176, -4.176, -2.748], [-8.351, -12.527, -2.748], [0.0, 0.0, -2.748], [-10.439, -8.351, -1.374], [-2.088, -4.176, -1.374], [-6.264, -8.351, -1.374], [-6.264, -4.176, -1.374], [-10.439, -12.527, -1.374], [-6.264, -12.527, -1.374], [-10.439, -10.439, 0.0], [-10.439, -6.264, 0.0], [-6.264, -10.439, 0.0], [-6.264, -6.264, 0.0], [-6.264, -2.088, 0.0], [-2.088, -2.088, 0.0], [-8.351, -10.439, 1.579], [-8.351, -6.264, 1.579], [-4.176, -10.439, 1.579], [-4.176, -6.264, 1.579], [-4.176, -2.088, 1.579], [-8.351, -2.088, 1.579], [-8.351, -8.351, 3.158], [-8.351, -4.176, 3.158], [-4.176, -8.351, 3.158], [-4.176, -4.176, 3.158], [-8.351, -12.527, 3.158], [0.0, 0.0, 3.158], [-10.439, -8.351, 4.531], [-2.088, -4.176, 4.531], [-6.264, -8.351, 4.531], [-6.264, -4.176, 4.531], [-10.439, -12.527, 4.531], [-6.264, -12.527, 4.531], [-10.425, -10.416, 5.897], [-10.441, -6.263, 5.984], [-6.27, -10.424, 5.862], [-6.262, -6.263, 5.944], [-6.259, -2.101, 5.862], [-2.105, -2.108, 5.896], [-8.333, -2.162, 7.419], [-4.196, -10.366, 7.422], [-8.318, -10.359, 7.472], [-4.21, -2.174, 7.471], [-8.316, -6.266, 7.602], [-4.211, -6.264, 7.607], [-12.525, -12.528, 8.819], [-8.348, -12.53, 8.873], [-8.286, -4.136, 9.165], [-4.235, -8.392, 9.171], [-8.269, -8.357, 9.224], [-4.255, -4.17, 9.23], [-10.469, -12.374, 10.153], [-2.055, -0.162, 10.155], [-10.456, -8.397, 10.463], [-2.059, -4.133, 10.461], [-6.334, -4.066, 10.748], [-6.2, -8.472, 10.743], [-6.283, -1.775, 11.577], [-6.251, -10.76, 11.579], [-2.089, -6.264, 11.68], [-10.467, -10.506, 11.753], [-2.058, -2.027, 11.757], [-4.2, -1.515, 13.222], [-8.331, -11.041, 13.234], [-6.73, -4.416, 13.382], [-4.222, -10.888, 13.338], [-8.31, -1.615, 13.35], [-5.789, -8.107, 13.376], [-4.07, -5.913, 13.384], [-8.461, -6.632, 13.4], [-5.556, -9.986, 15.622], [-8.359, -5.019, 15.63], [-5.544, -4.99, 15.63], [-4.184, -12.503, 15.619], [-6.993, -7.51, 15.631], [-6.986, -2.494, 15.627], [-4.188, -7.467, 15.639], [-2.807, -5.012, 15.654], [-9.75, -7.483, 15.655], [-11.147, -10.018, 15.659], [-1.398, -2.461, 15.66], [-6.995, -12.518, 15.664], [-9.726, -12.505, 15.664], [-8.369, -10.037, 15.669], [-4.174, -2.457, 15.67], [-1.4, -4.134, 16.951], [-5.581, -11.643, 16.946], [-4.184, -9.134, 16.952], [-6.964, -4.137, 16.956], [-6.978, -9.148, 16.96], [-9.75, -9.142, 16.966], [-5.59, -6.644, 16.967], [-11.14, -11.658, 16.96], [-4.173, -4.117, 16.971], [-5.584, -1.64, 16.969], [-8.353, -1.626, 16.968], [-2.792, -6.645, 16.984], [-2.794, -1.633, 16.982], [-8.369, -6.635, 16.99], [-8.362, -11.644, 16.989], [-5.582, -10.001, 17.749], [-11.14, -10.003, 17.755], [-6.963, -2.494, 17.755], [-8.361, -4.974, 17.763], [-2.78, -4.984, 17.766], [-1.404, -2.495, 17.759], [-4.187, -12.506, 17.752], [-5.572, -4.989, 17.765], [-6.962, -12.511, 17.761], [-9.758, -12.518, 17.761], [-6.972, -7.507, 17.768], [-9.767, -7.513, 17.772], [-4.19, -7.51, 17.769], [-8.367, -9.991, 17.781], [-4.185, -2.495, 17.783], [-8.361, -1.645, 19.181], [-2.791, -1.644, 19.195], [-1.398, -4.146, 19.197], [-5.58, -1.645, 19.193], [-4.182, -4.153, 19.2], [-2.797, -6.656, 19.197], [-6.967, -4.148, 19.19], [-5.58, -6.656, 19.189], [-4.188, -9.165, 19.186], [-8.365, -6.653, 19.19], [-6.969, -9.159, 19.195], [-5.577, -11.664, 19.179], [-9.758, -9.16, 19.203], [-8.362, -11.667, 19.189], [-11.147, -11.667, 19.182], [-4.185, -12.507, 20.61], [-6.966, -12.505, 20.614], [-1.397, -2.483, 20.616], [-9.753, -12.506, 20.614], [-4.184, -2.485, 20.619], [-2.79, -4.991, 20.62], [-6.969, -2.485, 20.614], [-5.575, -4.992, 20.617], [-4.187, -7.498, 20.615], [-8.358, -4.99, 20.616], [-6.97, -7.494, 20.615], [-5.575, -10.003, 20.613], [-9.753, -7.494, 20.618], [-8.36, -10.002, 20.618], [-11.147, -10.004, 20.615], [-8.363, -1.645, 22.047], [-2.795, -1.644, 22.051], [-1.403, -4.15, 22.052], [-5.579, -1.645, 22.05], [-4.187, -4.15, 22.053], [-2.796, -6.656, 22.052], [-6.971, -4.15, 22.049], [-5.58, -6.656, 22.05], [-4.188, -9.162, 22.048], [-8.364, -6.656, 22.051], [-6.972, -9.161, 22.05], [-5.579, -11.667, 22.046], [-9.756, -9.161, 22.053], [-8.363, -11.666, 22.049], [-11.148, -11.667, 22.047], [-4.188, -12.511, 23.468], [-6.971, -12.51, 23.469], [-1.403, -2.489, 23.47], [-9.755, -12.511, 23.469], [-4.187, -2.489, 23.471], [-2.795, -4.994, 23.472], [-6.971, -2.489, 23.47], [-5.579, -4.995, 23.471], [-4.188, -7.5, 23.47], [-8.363, -4.994, 23.471], [-6.972, -7.5, 23.47], [-5.58, -10.006, 23.469], [-9.755, -7.5, 23.472], [-8.364, -10.005, 23.47], [-11.148, -10.006, 23.47], [-8.363, -1.627, 24.246], [-2.796, -1.627, 24.248], [-1.404, -4.132, 24.249], [-5.58, -1.627, 24.248], [-4.188, -4.132, 24.25], [-2.796, -6.638, 24.249], [-6.972, -4.132, 24.248], [-5.58, -6.638, 24.248], [-4.188, -9.144, 24.247], [-8.364, -6.638, 24.249], [-6.972, -9.143, 24.248], [-5.58, -11.649, 24.245], [-9.756, -9.143, 24.249], [-8.364, -11.649, 24.247], [-11.148, -11.649, 24.246], [-4.188, -12.491, 25.669], [-6.972, -12.491, 25.669], [-1.404, -2.469, 25.67], [-9.756, -12.491, 25.67], [-4.188, -2.469, 25.671], [-2.796, -4.975, 25.671], [-6.972, -2.469, 25.67], [-5.58, -4.975, 25.671], [-4.188, -7.48, 25.67], [-8.363, -4.975, 25.671], [-6.972, -7.48, 25.67], [-5.58, -9.986, 25.669], [-9.756, -7.48, 25.671], [-8.364, -9.986, 25.67], [-11.148, -9.986, 25.67], [-8.363, -1.625, 27.095], [-2.795, -1.625, 27.095], [-1.403, -4.13, 27.096], [-5.58, -1.625, 27.095], [-4.187, -4.13, 27.096], [-2.795, -6.636, 27.095], [-6.971, -4.13, 27.096], [-5.579, -6.636, 27.095], [-4.187, -9.142, 27.094], [-8.363, -6.636, 27.095], [-6.971, -9.142, 27.094], [-5.579, -11.647, 27.094], [-9.755, -9.142, 27.095], [-8.363, -11.648, 27.094], [-11.147, -11.647, 27.094], [-4.187, -12.488, 28.523], [-6.971, -12.488, 28.522], [-1.403, -2.466, 28.524], [-9.755, -12.488, 28.523], [-4.187, -2.466, 28.524], [-2.794, -4.971, 28.524], [-6.971, -2.466, 28.524], [-5.578, -4.971, 28.524], [-4.186, -7.477, 28.522], [-8.362, -4.971, 28.525], [-6.971, -7.477, 28.522], [-5.579, -9.983, 28.521], [-9.754, -7.477, 28.524], [-8.363, -9.983, 28.522], [-11.146, -9.983, 28.523], [-8.363, -1.62, 29.946], [-2.795, -1.621, 29.944], [-1.402, -4.126, 29.947], [-5.579, -1.62, 29.945], [-4.186, -4.126, 29.945], [-2.794, -6.631, 29.944], [-6.97, -4.126, 29.946], [-5.578, -6.631, 29.942], [-4.187, -9.137, 29.942], [-8.362, -6.631, 29.945], [-6.971, -9.137, 29.941], [-5.579, -11.642, 29.943], [-9.755, -9.137, 29.944], [-8.363, -11.642, 29.944], [-11.147, -11.642, 29.946], [-4.187, -12.504, 30.723], [-6.971, -12.504, 30.721], [-1.403, -2.482, 30.723], [-9.755, -12.504, 30.722], [-4.187, -2.481, 30.723], [-2.794, -4.986, 30.723], [-6.971, -2.482, 30.724], [-5.578, -4.986, 30.722], [-4.186, -7.492, 30.72], [-8.362, -4.987, 30.724], [-6.97, -7.492, 30.72], [-5.579, -9.998, 30.719], [-9.754, -7.492, 30.722], [-8.363, -9.998, 30.72], [-11.146, -9.998, 30.721], [-8.363, -1.639, 32.145], [-2.796, -1.639, 32.141], [-1.402, -4.144, 32.146], [-5.58, -1.639, 32.144], [-4.186, -4.143, 32.144], [-2.793, -6.648, 32.142], [-6.971, -4.144, 32.144], [-5.578, -6.648, 32.138], [-4.187, -9.154, 32.139], [-8.362, -6.649, 32.145], [-6.972, -9.154, 32.136], [-5.58, -11.66, 32.141], [-9.755, -9.154, 32.142], [-8.365, -11.661, 32.141], [-11.148, -11.66, 32.145], [-4.184, -12.501, 33.575], [-6.972, -12.502, 33.569], [-1.401, -2.481, 33.576], [-9.759, -12.501, 33.575], [-4.188, -2.48, 33.574], [-2.79, -4.981, 33.577], [-6.972, -2.48, 33.577], [-5.576, -4.98, 33.574], [-4.18, -7.484, 33.569], [-8.36, -4.984, 33.579], [-6.97, -7.487, 33.568], [-5.578, -9.994, 33.565], [-9.75, -7.486, 33.575], [-8.366, -9.994, 33.568], [-11.144, -9.994, 33.573], [-8.366, -1.638, 35.008], [-2.8, -1.644, 34.997], [-1.401, -4.148, 35.014], [-5.585, -1.639, 35.004], [-4.184, -4.144, 35.005], [-2.788, -6.641, 35.0], [-6.975, -4.145, 35.008], [-5.577, -6.644, 34.989], [-4.185, -9.154, 34.992], [-8.362, -6.646, 35.011], [-6.976, -9.156, 34.984], [-5.581, -11.663, 34.994], [-9.761, -9.15, 35.004], [-8.371, -11.663, 34.996], [-11.151, -11.656, 35.012]]}, "structure_relaxed_in_r2scan": {"lattice_angstrom": [[-8.351, 0.0, 0.0], [-4.176, -12.527, 0.0], [1.648, 1.025, 51.658]], "species": ["B", "B", "B", "B", "B", "B", "B", "B", "B", "B", "B", "B", "B", "B", "B", "B", "B", "B", "B", "B", "B", "B", "B", "B", "B", "B", "B", "B", "B", "B", "Ru", "Ru", "Ru", "Ru", "Ru", "Ru", "Ru", "Ru", "Ru", "Ru", "Ru", "Ru", "Ru", "Ru", "Ru", "Ga", "Ga", "Ga", "Ga", "Ga", "Ga", "Sb", "Sb", "Sb", "Sb", "Sb", "Ru", "Sb", "Ga", "Ga", "Ga", "Ga", "Ga", "Ga", "As", "As", "As", "As", "As", "As", "Ga", "Ga", "Ga", "Ga", "Ga", "Ga", "Sb", "Sb", "Sb", "Sb", "Sb", "Sb", "Ga", "Ga", "Ga", "Ga", "Ga", "Ga", "As", "As", "As", "As", "As", "As", "Ga", "Ga", "Ga", "Ga", "Ga", "Ga", "Sb", "Sb", "Sb", "Sb", "Sb", "Sb", "Ga", "Ga", "Ga", "Ga", "Ga", "Ga", "As", "As", "As", "As", "As", "As", "Ga", "Ga", "Ga", "Ga", "Ga", "Ga", "Sb", "Sb", "Sb", "Sb", "Sb", "Sb", "Ga", "Ga", "Ga", "Ga", "Ga", "Ga", "As", "As", "As", "As", "As", "As", "Ga", "Ga", "Ga", "Ga", "Ga", "Sb", "Sb", "Ga", "Sb", "Sb", "Ga", "Sb", "Sb", "Ru", "Ru", "Ru", "Ru", "Ru", "Ru", "Ru", "Ru", "Ru", "Ru", "Ru", "Ru", "Ru", "Ru", "Ru", "B", "B", "B", "B", "B", "B", "B", "B", "B", "B", "B", "B", "B", "B", "B", "B", "B", "B", "B", "B", "B", "B", "B", "B", "B", "B", "B", "B", "B", "B", "Ru", "Ru", "Ru", "Ru", "Ru", "Ru", "Ru", "Ru", "Ru", "Ru", "Ru", "Ru", "Ru", "Ru", "Ru", "B", "B", "B", "B", "B", "B", "B", "B", "B", "B", "B", "B", "B", "B", "B", "Ru", "Ru", "Ru", "Ru", "Ru", "Ru", "Ru", "Ru", "Ru", "Ru", "Ru", "Ru", "Ru", "Ru", "Ru", "B", "B", "B", "B", "B", "B", "B", "B", "B", "B", "B", "B", "B", "B", "B", "B", "B", "B", "B", "B", "B", "B", "B", "B", "B", "B", "B", "B", "B", "B", "Ru", "Ru", "Ru", "Ru", "Ru", "Ru", "Ru", "Ru", "Ru", "Ru", "Ru", "Ru", "Ru", "Ru", "Ru", "B", "B", "B", "B", "B", "B", "B", "B", "B", "B", "B", "B", "B", "B", "B", "Ru", "Ru", "Ru", "Ru", "Ru", "Ru", "Ru", "Ru", "Ru", "Ru", "Ru", "Ru", "Ru", "Ru", "Ru", "B", "B", "B", "B", "B", "B", "B", "B", "B", "B", "B", "B", "B", "B", "B", "B", "B", "B", "B", "B", "B", "B", "B", "B", "B", "B", "B", "B", "B", "B", "Ru", "Ru", "Ru", "Ru", "Ru", "Ru", "Ru", "Ru", "Ru", "Ru", "Ru", "Ru", "Ru", "Ru", "Ru", "B", "B", "B", "B", "B", "B", "B", "B", "B", "B", "B", "B", "B", "B", "B", "Ru", "Ru", "Ru", "Ru", "Ru", "Ru", "Ru", "Ru", "Ru", "Ru", "Ru", "Ru", "Ru", "Ru", "Ru"], "cartesian_positions_angstrom": [[-5.823, -8.516, -15.301], [-4.446, -1.014, -15.292], [-7.217, -11.038, -15.298], [-7.223, -6.011, -15.274], [-8.608, -8.518, -15.3], [-10.029, -11.041, -15.302], [-8.628, -3.51, -15.278], [-3.06, -3.527, -15.278], [-5.847, -3.524, -15.281], [-7.237, -1.011, -15.268], [-1.665, -1.005, -15.248], [-4.447, -11.027, -15.265], [-3.043, -8.514, -15.272], [-10.004, -6.021, -15.255], [-4.433, -6.016, -15.249], [-8.631, -10.176, -14.557], [-4.445, -2.655, -14.521], [-7.231, -7.651, -14.507], [-5.831, -10.169, -14.514], [-8.616, -5.139, -14.492], [-1.674, -2.646, -14.488], [-3.054, -0.132, -14.489], [-5.846, -0.139, -14.502], [-7.239, -2.648, -14.497], [-11.399, -10.169, -14.497], [-4.423, -7.662, -14.482], [-5.827, -5.164, -14.461], [-0.276, -0.13, -14.462], [-3.035, -5.165, -14.469], [-9.993, -7.671, -14.476], [-5.848, -8.489, -13.175], [-8.586, -8.594, -13.176], [-7.237, -6.017, -13.137], [-7.271, -10.959, -13.162], [-4.457, -1.012, -13.15], [-9.979, -11.007, -13.169], [-3.077, -3.52, -13.142], [-5.844, -3.497, -13.15], [-8.633, -3.514, -13.141], [-9.973, -6.024, -13.122], [-3.032, -8.538, -13.127], [-4.424, -6.043, -13.102], [-1.676, -0.989, -13.077], [-4.437, -10.98, -13.106], [-7.226, -0.987, -13.105], [-3.119, -0.007, -11.151], [-5.904, -7.011, -11.117], [-5.79, -0.132, -11.123], [-0.257, -0.102, -11.063], [-7.316, -2.755, -11.028], [-9.683, -7.962, -11.044], [-1.699, -2.885, -10.938], [-6.253, -9.771, -10.832], [-4.643, -2.771, -10.845], [-11.452, -10.036, -10.789], [-8.162, -5.904, -10.461], [-8.78, -10.432, -10.682], [-3.514, -6.268, -10.346], [-8.066, -3.764, -8.739], [-4.204, -8.412, -8.719], [-12.617, -12.606, -8.621], [-8.526, -8.89, -8.683], [-4.042, -4.27, -8.597], [-8.488, -11.904, -8.686], [-10.486, -8.354, -7.226], [-1.905, -4.088, -7.324], [-6.343, -8.382, -7.371], [-6.136, -4.201, -7.232], [-10.487, -12.543, -7.292], [-6.381, -12.481, -7.314], [-10.458, -10.446, -5.886], [-10.42, -6.213, -5.926], [-6.258, -10.405, -5.916], [-6.268, -6.331, -5.922], [-6.247, -2.096, -5.894], [-2.098, -2.048, -5.914], [-8.351, -10.439, -4.326], [-8.351, -6.264, -4.326], [-4.176, -10.439, -4.326], [-4.176, -6.264, -4.326], [-4.176, -2.088, -4.326], [-8.351, -2.088, -4.326], [-8.351, -8.351, -2.748], [-8.351, -4.176, -2.748], [-4.176, -8.351, -2.748], [-4.176, -4.176, -2.748], [-8.351, -12.527, -2.748], [0.0, 0.0, -2.748], [-10.439, -8.351, -1.374], [-2.088, -4.176, -1.374], [-6.264, -8.351, -1.374], [-6.264, -4.176, -1.374], [-10.439, -12.527, -1.374], [-6.264, -12.527, -1.374], [-10.439, -10.439, 0.0], [-10.439, -6.264, 0.0], [-6.264, -10.439, 0.0], [-6.264, -6.264, 0.0], [-6.264, -2.088, 0.0], [-2.088, -2.088, 0.0], [-8.351, -10.439, 1.579], [-8.351, -6.264, 1.579], [-4.176, -10.439, 1.579], [-4.176, -6.264, 1.579], [-4.176, -2.088, 1.579], [-8.351, -2.088, 1.579], [-8.351, -8.351, 3.158], [-8.351, -4.176, 3.158], [-4.176, -8.351, 3.158], [-4.176, -4.176, 3.158], [-8.351, -12.527, 3.158], [0.0, 0.0, 3.158], [-10.439, -8.351, 4.531], [-2.088, -4.176, 4.531], [-6.264, -8.351, 4.531], [-6.264, -4.176, 4.531], [-10.439, -12.527, 4.531], [-6.264, -12.527, 4.531], [-10.422, -10.416, 5.912], [-10.438, -6.263, 6.007], [-6.272, -10.426, 5.862], [-6.262, -6.263, 5.953], [-6.255, -2.1, 5.86], [-2.104, -2.11, 5.911], [-8.323, -2.158, 7.421], [-4.204, -10.356, 7.423], [-8.307, -10.349, 7.478], [-4.22, -2.173, 7.475], [-8.306, -6.26, 7.623], [-4.22, -6.258, 7.627], [-12.526, -12.52, 8.824], [-8.35, -12.526, 8.882], [-8.267, -4.114, 9.179], [-4.253, -8.401, 9.187], [-8.224, -8.363, 9.25], [-4.315, -4.153, 9.253], [-10.471, -12.329, 10.164], [-2.053, -0.184, 10.167], [-10.442, -8.385, 10.428], [-2.082, -4.121, 10.411], [-6.363, -4.059, 10.826], [-6.176, -8.464, 10.821], [-6.317, -1.731, 11.589], [-6.222, -10.787, 11.599], [-2.077, -6.243, 11.632], [-10.441, -10.459, 11.775], [-2.1, -2.058, 11.769], [-4.234, -1.507, 13.255], [-8.305, -11.023, 13.271], [-6.843, -4.384, 13.552], [-4.209, -10.846, 13.397], [-8.328, -1.665, 13.409], [-5.714, -8.086, 13.511], [-3.982, -5.81, 13.446], [-8.568, -6.702, 13.459], [-5.554, -9.968, 15.636], [-8.379, -5.03, 15.657], [-5.544, -4.995, 15.652], [-4.187, -12.495, 15.605], [-6.985, -7.527, 15.657], [-6.994, -2.524, 15.642], [-4.18, -7.447, 15.664], [-2.82, -5.026, 15.694], [-9.727, -7.475, 15.699], [-11.156, -10.014, 15.668], [-1.392, -2.5, 15.663], [-7.008, -12.528, 15.659], [-9.722, -12.522, 15.659], [-8.377, -10.027, 15.69], [-4.177, -2.472, 15.682], [-1.41, -4.148, 17.003], [-5.585, -11.639, 16.959], [-4.182, -9.119, 16.984], [-6.975, -4.15, 17.001], [-6.977, -9.149, 17.002], [-9.755, -9.128, 17.014], [-5.587, -6.644, 16.998], [-11.143, -11.648, 16.971], [-4.174, -4.122, 17.015], [-5.589, -1.653, 16.986], [-8.368, -1.629, 16.988], [-2.775, -6.64, 17.03], [-2.788, -1.642, 16.996], [-8.359, -6.64, 17.03], [-8.363, -11.636, 17.002], [-5.578, -9.999, 17.772], [-11.141, -10.002, 17.778], [-6.974, -2.505, 17.774], [-8.364, -4.989, 17.793], [-2.788, -4.992, 17.812], [-1.4, -2.507, 17.777], [-4.19, -12.514, 17.757], [-5.575, -4.996, 17.79], [-6.964, -12.518, 17.766], [-9.758, -12.526, 17.767], [-6.969, -7.508, 17.796], [-9.76, -7.512, 17.818], [-4.186, -7.501, 17.798], [-8.371, -9.991, 17.809], [-4.187, -2.503, 17.807], [-8.364, -1.641, 19.194], [-2.792, -1.638, 19.202], [-1.398, -4.143, 19.224], [-5.583, -1.641, 19.199], [-4.186, -4.147, 19.224], [-2.796, -6.648, 19.226], [-6.97, -4.143, 19.21], [-5.578, -6.652, 19.209], [-4.188, -9.162, 19.201], [-8.364, -6.647, 19.219], [-6.969, -9.152, 19.214], [-5.578, -11.661, 19.183], [-9.757, -9.157, 19.23], [-8.364, -11.667, 19.195], [-11.148, -11.663, 19.185], [-4.185, -12.514, 20.619], [-6.966, -12.509, 20.624], [-1.398, -2.488, 20.633], [-9.755, -12.512, 20.625], [-4.184, -2.489, 20.633], [-2.789, -4.993, 20.649], [-6.972, -2.489, 20.629], [-5.578, -4.998, 20.638], [-4.187, -7.507, 20.638], [-8.358, -4.996, 20.642], [-6.97, -7.5, 20.638], [-5.578, -10.01, 20.63], [-9.752, -7.502, 20.647], [-8.36, -10.01, 20.638], [-11.145, -10.011, 20.636], [-8.361, -1.635, 22.047], [-2.794, -1.635, 22.047], [-1.401, -4.139, 22.056], [-5.58, -1.636, 22.047], [-4.188, -4.14, 22.056], [-2.796, -6.648, 22.058], [-6.969, -4.141, 22.053], [-5.58, -6.648, 22.053], [-4.188, -9.155, 22.049], [-8.361, -6.647, 22.057], [-6.97, -9.154, 22.051], [-5.578, -11.66, 22.041], [-9.755, -9.155, 22.056], [-8.362, -11.66, 22.045], [-11.148, -11.661, 22.042], [-4.186, -12.51, 23.467], [-6.97, -12.51, 23.466], [-1.402, -2.486, 23.47], [-9.754, -12.51, 23.466], [-4.186, -2.487, 23.47], [-2.794, -4.992, 23.474], [-6.97, -2.487, 23.47], [-5.578, -4.994, 23.474], [-4.187, -7.5, 23.473], [-8.361, -4.993, 23.474], [-6.97, -7.501, 23.473], [-5.578, -10.006, 23.468], [-9.754, -7.5, 23.474], [-8.362, -10.006, 23.47], [-11.146, -10.006, 23.469], [-8.362, -1.625, 24.24], [-2.795, -1.625, 24.24], [-1.402, -4.13, 24.245], [-5.579, -1.625, 24.24], [-4.187, -4.13, 24.245], [-2.795, -6.637, 24.246], [-6.97, -4.13, 24.244], [-5.579, -6.637, 24.244], [-4.187, -9.144, 24.241], [-8.362, -6.637, 24.246], [-6.971, -9.144, 24.242], [-5.579, -11.648, 24.236], [-9.755, -9.143, 24.244], [-8.363, -11.648, 24.238], [-11.147, -11.648, 24.236], [-4.187, -12.497, 25.662], [-6.97, -12.498, 25.662], [-1.402, -2.474, 25.664], [-9.754, -12.498, 25.662], [-4.187, -2.475, 25.664], [-2.794, -4.981, 25.667], [-6.97, -2.475, 25.664], [-5.578, -4.982, 25.666], [-4.187, -7.488, 25.666], [-8.362, -4.981, 25.667], [-6.97, -7.489, 25.666], [-5.578, -9.994, 25.663], [-9.754, -7.488, 25.668], [-8.363, -9.994, 25.664], [-11.147, -9.995, 25.664], [-8.364, -1.622, 27.083], [-2.797, -1.624, 27.084], [-1.405, -4.128, 27.085], [-5.581, -1.624, 27.084], [-4.189, -4.129, 27.085], [-2.796, -6.635, 27.086], [-6.972, -4.129, 27.084], [-5.581, -6.635, 27.085], [-4.188, -9.14, 27.084], [-8.364, -6.634, 27.086], [-6.972, -9.141, 27.084], [-5.581, -11.646, 27.084], [-9.757, -9.141, 27.084], [-8.365, -11.646, 27.084], [-11.148, -11.646, 27.085], [-4.187, -12.497, 28.503], [-6.971, -12.498, 28.502], [-1.403, -2.475, 28.503], [-9.756, -12.497, 28.503], [-4.188, -2.476, 28.503], [-2.794, -4.981, 28.505], [-6.971, -2.476, 28.503], [-5.578, -4.981, 28.504], [-4.186, -7.486, 28.504], [-8.362, -4.98, 28.505], [-6.97, -7.486, 28.504], [-5.578, -9.992, 28.502], [-9.754, -7.486, 28.505], [-8.363, -9.992, 28.502], [-11.146, -9.992, 28.503], [-8.364, -1.624, 29.926], [-2.796, -1.625, 29.924], [-1.403, -4.129, 29.927], [-5.58, -1.624, 29.926], [-4.187, -4.129, 29.928], [-2.794, -6.635, 29.928], [-6.97, -4.129, 29.927], [-5.578, -6.635, 29.926], [-4.187, -9.141, 29.925], [-8.362, -6.635, 29.927], [-6.971, -9.142, 29.924], [-5.58, -11.647, 29.926], [-9.755, -9.141, 29.926], [-8.364, -11.646, 29.925], [-11.148, -11.646, 29.928], [-4.188, -12.508, 30.697], [-6.972, -12.509, 30.696], [-1.404, -2.486, 30.697], [-9.756, -12.509, 30.697], [-4.188, -2.486, 30.697], [-2.794, -4.991, 30.698], [-6.972, -2.486, 30.697], [-5.578, -4.992, 30.698], [-4.185, -7.498, 30.699], [-8.361, -4.992, 30.698], [-6.969, -7.498, 30.698], [-5.579, -10.004, 30.696], [-9.753, -7.497, 30.7], [-8.363, -10.004, 30.696], [-11.146, -10.004, 30.697], [-8.365, -1.634, 32.118], [-2.798, -1.637, 32.114], [-1.402, -4.139, 32.119], [-5.582, -1.635, 32.117], [-4.186, -4.14, 32.12], [-2.792, -6.642, 32.118], [-6.97, -4.139, 32.118], [-5.576, -6.644, 32.116], [-4.186, -9.152, 32.114], [-8.36, -6.644, 32.119], [-6.971, -9.153, 32.112], [-5.58, -11.66, 32.117], [-9.755, -9.151, 32.117], [-8.366, -11.66, 32.116], [-11.148, -11.659, 32.122], [-4.186, -12.514, 33.542], [-6.972, -12.516, 33.533], [-1.402, -2.491, 33.534], [-9.759, -12.513, 33.539], [-4.19, -2.49, 33.535], [-2.789, -4.987, 33.538], [-6.977, -2.487, 33.536], [-5.576, -4.988, 33.535], [-4.178, -7.498, 33.532], [-8.358, -4.991, 33.535], [-6.966, -7.498, 33.531], [-5.577, -10.008, 33.532], [-9.75, -7.495, 33.533], [-8.366, -10.005, 33.533], [-11.143, -10.008, 33.537], [-8.37, -1.635, 34.965], [-2.798, -1.642, 34.948], [-1.396, -4.145, 34.967], [-5.587, -1.638, 34.958], [-4.183, -4.143, 34.968], [-2.786, -6.638, 34.96], [-6.972, -4.138, 34.961], [-5.573, -6.641, 34.95], [-4.183, -9.154, 34.947], [-8.358, -6.643, 34.964], [-6.972, -9.154, 34.939], [-5.579, -11.667, 34.959], [-9.761, -9.144, 34.957], [-8.368, -11.664, 34.954], [-11.151, -11.661, 34.975]]}}], "notes_on_the_results": {"notes": ["at electron barriers under 0.19 eV the Fermi level is inside r²SCAN's own conduction band, whose electrons may hold the barrier up", "the search could add or remove atoms at the chemical potentials given, as if from a reservoir, and the interface energy includes what that gained; had the two crystals been their only source, with pure elements left over or the alloy's proportions shifted, the same cells would give 1.58 J/m², or less if those elements reacted in turn", "along (001) this ordered alloy is a stack of pure planes, and the search tried only three of each face's four endings, so which parent compound's layer meets the contact, and a surplus of up to a plane, may come from that limit or from only a slight preference"]}, "run_times": ["structure search with the learned potential PET-MAD, 4 runs (294 to 395 atoms): 1,897 to 2,994 s each on 16 vCPUs (AMD EPYC).", "r²SCAN relaxation in our DFT code, 2 runs (310 to 395 atoms): 561 to 1,505 s each on 60 vCPUs (Intel Xeon).", "r²SCAN single point in our DFT code (310 atoms): 875 s on 60 vCPUs (AMD EPYC).", "r²SCAN single point in our DFT code (395 atoms): 419 s on 60 vCPUs (AMD EPYC)."]}